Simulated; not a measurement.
{"film": "amorphous In–Ga–Zn oxide (In:Ga:Zn = 5:1:6)", "defect": "one N in place of an O", "series": "N atoms in place of O in amorphous In–Ga–Zn oxide (In:Ga:Zn = 5:1:6), from site to site", "method": "Plane-wave PAW DFT in our DFT code, at the one k-point (¼, ¼, ¼) and at the film's own fixed lattice. r²SCAN found the structures, with the middle of a smooth cutoff at 330 eV in the searches and then at 540 eV. HSE06, DD-PBE0 and HISS are single points at those structures, at 510 eV. DD-PBE0 has 1/ε∞ = 0.256 of exact exchange, by the film's calculated ε∞, and HISS is a double range-separated hybrid. An even number of electrons was relaxed without spin, and then tested for a lower magnetic state in r²SCAN, but not in the hybrids. \"HSE06, relaxed\" is no single point, but has each structure converged again in HSE06. At each charge DFT relaxed starting structures about the site. Where a first round of those gave a form of the wanted sort, with an even number of electrons, a learned potential proposed more. The lowest form of that sort was taken, which needn't be the lowest in the cell. Where hops were searched, it then settled, step by step, into any lower minimum that it reaches with its charge kept, either over less than 0.2 eV or, if that minimum is no hop away, by a way no higher than its lowest hop. The film wasn't annealed about it. At −1 it's the ion N³⁻ at the chosen O's site, or within 2.5 Å of it. At 0 that N has one hole, and at +1 it's bonded to a neighbouring O, wherever the two then lie. A lone N with two holes, or one that is bonded to several O, wasn't searched. A single hole counts as trapped if two atoms have at least 0.45 of its spin in r²SCAN, by Hirshfeld's moments. r²SCAN tends to spread a hole, and to distort the film too little about it. It may find none where a hybrid would, and the hybrids' single points may bind one too weakly. That, or a missed form, would make the correlation energy U too low. A formation energy has the Fermi level at the same method's conduction edge, counts N from ½N₂ and O from ½O₂ at rest, and has Kumagai and Oba's correction for a charge's images. A level (q/q′) is the Fermi level at which those charges' lowest forms tie. Unless they say otherwise, levels are counted from the same method's conduction edge in the perfect cell, with its atoms at rest, so a positive one is in the band. The valence edge is that cell's highest filled level, and a level under it means that the holes would rather be in the band. Two charges' forms may lie at different places, and what is calculated from both then includes the energy of that move. The edges are from a 2×2×2 mesh through Γ. Electrons that spread over more than a quarter of the atoms are the band's, and give no value. Atoms' charges and spins, lengths and harmonic wavenumbers are r²SCAN's, the last with all but the defect's own atoms held. A free energy adds the ideal gases, those atoms' modes and an O₂'s spin states, less the chosen O's three modes for each O of the film that those atoms include or replace, and no other change in the film's vibrations or edges. To see whether the glass itself had relaxed, each of r²SCAN's forms was undone and relaxed, which can miss a gain. A form one hop away wasn't, and may include one. It's the end of a hop that was recorded, and others may end lower. In, Ga and Zn count as bonded to O, F or N within 2.65, 2.35 and 2.5 Å, and to Cl within 0.35 more. Two anions are bonded within 2.1 Å, or 2.3 with Cl. A metal's count of O leaves out an added O₂. Its bond to O is broken or made if it passes that length by 0.15 Å on both sides. Coordinates are in Å from the middle of the defect's anions, or from the O that has most of a lone hole, as are a form's distances to the chosen site and to other forms. The film's change leaves out any atom that is added or taken out, with its bonds.", "film's_making": "The film is modelled by 7 cubic, periodic and stoichiometric cells of 162 atoms, with no surface and no hydrogen of their own. A learned potential cooled each from a melt, at 10 K/ps from 1,900 to 700 K, at no pressure. 1 more of this film's cells was dropped for beginning to crystallise. r²SCAN relaxed the cells to zero pressure, though a cube keeps a shear stress of about 1 GPa, and aged them: it put a vacancy (neutral, and +2) or a proton at each O, or a hydride beside each metal atom, relaxed, undid that and relaxed again, and kept any form that was over 0.04 eV lower with no O–O or metal–metal bond. A wider search can still find lower ones. A sputtered or ALD film isn't made so, and its structure may differ.", "known_errors": "At 30 sites of ten such defects in three compositions, r²SCAN's search was repeated with up to twice the starts and other random shakes. Of their 55 forms, 51 kept their energy within 0.05 eV. The other four differed by 0.3 to 0.5 eV (20 to 35% of r²SCAN's mean gap), two each way, so a search can miss a lower form. In cells four times as large, relaxed again in r²SCAN at the lower cutoff and with no new search, 55 formation energies moved by 0.13 eV, and 39 levels by 0.12 (root mean squares; both about 9% of that gap). Those of charged added O, of two holes and of two trapped electrons moved by up to 0.5. At the same structures, 16 r²SCAN levels differed in VASP by 0.04 eV, and 47 formation energies by 0.08 (root mean squares; 3 and 6% of that gap). From each method's conduction edge, 27 two-electron levels of added O, and of N, F or Cl in an O's place, lay on average 0.60 eV higher in r²SCAN than in the RPA with G₀W₀'s edge, and 0.42 higher in HSE06 (20 and 14% of G₀W₀'s gap). DD-PBE0's and HISS's differed from the RPA's by 2 and 4% of it (root mean squares).", "lab_check": "No energy or level of this defect in an amorphous film was compared with a measurement, so those and their trends with composition are unchecked. In crystals, the enthalpies of making Zn₃N₂, GaN and InN from their metals' oxides and N₂, with O₂ given off, were compared with measured ones, at 298 K and with r²SCAN's harmonic modes. HSE06's were 8% too low (0.39 eV for each N; a root mean square), which misses our bar of 0.2 eV, DD-PBE0's 8%, r²SCAN's 6% and HISS's 3%. HSE06's changes between metals were off by 22% of the measured changes, within our bar of 50%. In crystalline ZnO, the (0/−1) level's depth under the conduction edge was compared with a measured optical threshold. HSE06's was 45% too shallow (0.95 eV), which misses our bar of 0.3 eV, r²SCAN's 72%, DD-PBE0's 30% and HISS's 27%, though a threshold can overstate a level's depth. There HSE06 puts most of the neutral form's hole on N, as is observed. The level's change between oxides is unchecked. HSE06's gap of amorphous InGaZnO₄ is 21% under measured ones, and DD-PBE0's and HISS's are 8 to 9% over.", "cell": {"atoms": "In30 Ga6 Zn36 O90", "side_Å": 12.66, "film's_density_g/cm³": 6.14}, "site": "cell 1, site 149 (In2Zn2), an O that was chosen at random, apart from its cell's others", "that_O_in_the_perfect_film": {"its_metals_(and_how_many_O_each_has)": "Zn at 2.02 Å (5 O), Zn at 2.03 Å (5 O), In at 2.17 Å (5 O), In at 2.19 Å (5 O)", "Bader_charge_e": -1.28, "electron's_potential_energy_over_the_mean_at_O_eV": 0.15, "atoms_within_3.5_Å_of_it_xyz": "O 0.00 0.00 0.00; Zn 0.70 -1.90 0.02; Zn -0.42 -0.05 1.99; In -1.85 -0.62 -0.94; In 1.77 1.02 -0.79; O -2.41 -0.47 1.05; O 2.44 -0.98 -0.78; O -1.18 -2.60 -0.17; O 0.85 0.95 -2.64; Zn -2.05 2.04 0.60; O -2.28 1.47 -1.32; O -0.96 1.84 2.28; O 2.08 2.08 1.06; O 1.33 0.07 3.15; Zn -0.87 1.86 -2.79; O 1.54 -2.69 1.60"}, "cell's_gap_eV": {"r²SCAN": 1.02, "HSE06": 2.11, "DD-PBE0": 2.85, "HISS": 3.02, "HSE06, relaxed": 2.17}, "calculated_static_permittivity_in_the_correction": 13.6, "charges": [{"charge": "+1", "starting_structures": "42", "it_is": "N bonded to an O", "bonds": ["O–N at 1.508 Å"], "its_anions": [{"atom": "O", "its_metals_(and_how_many_O_each_has)": "Zn at 2.03 Å (5 O), In at 2.13 Å (4 O), In at 2.54 Å (4 O)", "Bader_charge_e": -0.89}, {"atom": "N", "its_metals_(and_how_many_O_each_has)": "Zn at 1.97 Å (3 O), In at 2.13 Å (4 O), In at 2.26 Å (4 O)", "Bader_charge_e": -0.82}], "from_the_chosen_site_Å": 2.48, "film's_change": {"furthest_move": "O by 0.95 Å", "move_over_0.5_Å": "3 O", "bonds_broken": "2 In–O and 2 Zn–O", "bonds_made": "1 In–O and 1 Zn–O"}, "atoms_within_3.5_Å_xyz": "O 0.49 -0.32 -0.48; N -0.49 0.32 0.48; In 1.20 0.80 1.69; Zn -1.55 1.78 -0.31; Zn 1.22 -2.15 0.01; In 1.24 0.95 -2.02; In -2.33 -0.79 1.17; O -1.93 -0.48 -1.91; O 1.53 -1.24 1.97; O -0.13 2.40 -2.32; O 0.64 -2.84 -1.85; Zn 0.09 -2.40 2.51", "its_own_atoms'_wavenumbers_cm⁻¹": [790, 597, 534, 438, 330, 224], "formation_energy_eV": {"r²SCAN": 4.91, "HSE06": 5.07, "DD-PBE0": 5.42, "HISS": 5.73, "HSE06, relaxed": 5.13}, "of_which_the_images'_correction_in_r²SCAN_eV": 0.11, "to_add_for_a_free_energy_eV": {"against": "1 bar of N₂ and 0.2 bar of O₂"}}, {"charge": "0", "starting_structures": "7, of which 1 shared their charge with a band, or had no bond to hold it", "its_anions": [{"atom": "N", "its_metals_(and_how_many_O_each_has)": "Zn at 2.03 Å (4 O), Zn at 2.05 Å (4 O), In at 2.19 Å (4 O), In at 2.19 Å (4 O)", "Bader_charge_e": -1.21, "spin": 0.59}], "atoms_with_at_least_0.1_of_the_hole's_spin": [{"atom": "N", "its_metals_(and_how_many_O_each_has)": "Zn at 2.03 Å (4 O), Zn at 2.05 Å (4 O), In at 2.19 Å (4 O), In at 2.19 Å (4 O)", "Bader_charge_e": -1.21, "spin": 0.59, "is_the_defect's_own_atom": true}, {"atom": "O", "its_metals_(and_how_many_O_each_has)": "Zn at 1.97 Å (4 O), Zn at 2.05 Å (4 O), Zn at 2.08 Å (4 O), In at 2.14 Å (4 O)", "Bader_charge_e": -1.21, "spin": 0.17, "from_the_first_Å": 2.61, "is_the_defect's_own_atom": false}], "from_the_chosen_site_Å": 0.02, "film's_change": {"furthest_move": "O by 0.14 Å"}, "atoms_within_3.5_Å_xyz": "N 0.00 0.00 0.00; Zn -0.35 -0.08 1.99; Zn 0.64 -1.94 0.08; In -1.84 -0.66 -0.97; In 1.74 1.08 -0.79; O 2.31 -0.98 -0.71; O -2.41 -0.49 1.03; Zn -2.05 2.00 0.61; O -1.21 -2.67 -0.15; O 0.89 0.93 -2.68; O -2.30 1.46 -1.32; O -0.94 1.80 2.29; O 2.11 2.09 1.11; Zn -0.86 1.80 -2.78; O 1.36 0.03 3.18", "formation_energy_eV": {"r²SCAN": 4.54, "HSE06": 4.71, "DD-PBE0": 4.73, "HISS": 4.91, "HSE06, relaxed": 4.7}}, {"charge": "−1", "starting_structures": "25", "it_is": "a nitride ion", "its_anions": [{"atom": "N", "its_metals_(and_how_many_O_each_has)": "Zn at 1.95 Å (4 O), Zn at 1.99 Å (4 O), In at 2.13 Å (4 O), In at 2.14 Å (4 O)", "Bader_charge_e": -1.48}], "from_the_chosen_site_Å": 0.07, "film's_change": {"furthest_move": "O by 0.31 Å"}, "atoms_within_3.5_Å_xyz": "N 0.00 0.00 0.00; Zn 0.61 -1.85 0.08; Zn -0.40 -0.02 1.95; In -1.83 -0.59 -0.92; In 1.70 1.04 -0.76; O -2.54 -0.47 1.04; O 2.68 -0.85 -0.82; O -1.28 -2.66 -0.11; Zn -2.09 2.04 0.63; O 0.84 1.04 -2.67; O -2.36 1.56 -1.29; O -1.03 1.85 2.33; O 2.05 2.15 1.13; Zn -0.91 1.87 -2.72; O 1.30 0.12 3.21; O 1.51 -2.67 1.63", "its_own_atoms'_wavenumbers_cm⁻¹": [652, 503, 471], "highest_filled_Kohn–Sham_level,_where_it's_over_the_valence_edge_and_lies_at_the_defect,_from_the_conduction_edge_eV": {"r²SCAN": -0.24, "HSE06": -1.11, "DD-PBE0": -1.84, "HISS": -1.87, "HSE06, relaxed": -1.15}, "formation_energy_eV": {"r²SCAN": 4.56, "HSE06": 4.36, "DD-PBE0": 4.06, "HISS": 4.2, "HSE06, relaxed": 4.32}, "of_which_the_images'_correction_in_r²SCAN_eV": 0.12, "to_add_for_a_free_energy_eV": {"against": "1 bar of N₂ and 0.2 bar of O₂", "100 °C": -0.05}}], "between_the_charges'_forms_in_r²SCAN_Å": {"+1 and 0": 2.5, "+1 and −1": 2.5, "0 and −1": 0.1}, "levels_from_the_conduction_edge_eV": {"(+1/−1)": {"r²SCAN": -0.18, "HSE06": -0.36, "DD-PBE0": -0.68, "HISS": -0.76, "HSE06, relaxed": -0.4}, "(+1/0)": {"r²SCAN": -0.37, "HSE06": -0.37, "DD-PBE0": -0.69, "HISS": -0.82, "HSE06, relaxed": -0.43}, "(0/−1)": {"r²SCAN": 0.01, "HSE06": -0.35, "DD-PBE0": -0.67, "HISS": -0.71, "HSE06, relaxed": -0.37}}, "those_levels_over_the_valence_edge_eV": {"(+1/−1)": {"r²SCAN": 0.84, "HSE06": 1.75, "DD-PBE0": 2.17, "HISS": 2.25, "HSE06, relaxed": 1.77}, "(+1/0)": {"r²SCAN": 0.65, "HSE06": 1.74, "DD-PBE0": 2.16, "HISS": 2.19, "HSE06, relaxed": 1.74}, "(0/−1)": {"r²SCAN": 1.03, "HSE06": 1.76, "DD-PBE0": 2.18, "HISS": 2.31, "HSE06, relaxed": 1.8}}, "correlation_energy_U,_the_second_electron's_level_less_the_first's_eV": {"r²SCAN": 0.38, "HSE06": 0.02, "DD-PBE0": 0.02, "HISS": 0.12, "HSE06, relaxed": 0.06}, "stablest_of_these_charges_at_the_conduction_edge,_before_any_hop": {"r²SCAN": "0", "HSE06": "−1", "DD-PBE0": "−1", "HISS": "−1", "HSE06, relaxed": "−1"}, "those_methods_agree_on_it": false, "formation_energy_of_this_site's_bare_vacancy,_before_any_settling_elsewhere,_by_charge_eV": {"+2": {"r²SCAN": 2.5, "HSE06": 2.75, "DD-PBE0": 3.43, "HISS": 3.9, "HSE06, relaxed": 2.85}, "0": {"r²SCAN": 3.32, "HSE06": 3.28, "DD-PBE0": 3.39, "HISS": 4.06, "HSE06, relaxed": 3.23}}, "energy_of_filling_it_from_½N₂,_with_electrons_at_the_conduction_edge_eV": {"from charge 0 to −1": {"r²SCAN": 1.23, "HSE06": 1.08, "DD-PBE0": 0.67, "HISS": 0.14, "HSE06, relaxed": 1.09}, "from charge +2 to −1": {"r²SCAN": 2.06, "HSE06": 1.61, "DD-PBE0": 0.63, "HISS": 0.3, "HSE06, relaxed": 1.47}}, "notes": ["At charge −1, in r²SCAN, the highest filled level lies over the conduction edge or within 0.3 eV of it, so in a larger cell the band may take its electrons."], "note_on_the_runs": "A run of rough relaxations has up to four, with the time of all and the steps of the longest.", "run_times": ["rough r²SCAN relaxations of a search, in our DFT code, 35 runs (162 atoms): 107 to 2,311 s each on 4 vCPUs (AMD EPYC, Intel Xeon).", "relaxations with a learned potential, and not DFT, 2 runs (162 atoms): 6 to 8 s each on one shared H100.", "r²SCAN relaxation and single point, in our DFT code, 3 runs (162 atoms): 219 to 248 s each on 8 vCPUs (AMD EPYC, Intel Xeon).", "single points in HSE06, DD-PBE0, HISS, with the search for lower states, in our DFT code, 3 runs (162 atoms): 39 to 121 s each on one H100.", "HSE06 relaxation and single point, in our DFT code, 3 runs (162 atoms): 24 to 50 s each on one H100.", "r²SCAN force constants by finite differences, in our DFT code, 3 runs (162 atoms): 209 to 1,652 s each on 8 vCPUs (AMD EPYC, Intel Xeon).", "the molecule N₂ in each method, with its modes, in our DFT code (2 atoms): 102 s on 8 vCPUs (AMD EPYC).", "the molecule O₂ in each method, in our DFT code (2 atoms): 66 s on one H200.", "rough r²SCAN relaxations of a search, in our DFT code (162 atoms): 39 s on 8 vCPUs (AMD EPYC).", "r²SCAN relaxation and single point, in our DFT code (162 atoms): 11 s on one H100.", "single points in HSE06, DD-PBE0, HISS, with the search for lower states, in our DFT code (162 atoms): 40 s on one H200.", "HSE06 relaxation and single point, in our DFT code (162 atoms): 21 s on one H200.", "single points in r²SCAN, HSE06, DD-PBE0, HISS, with the search for lower states, in our DFT code (162 atoms): 117 s on one H200.", "single points in HSE06, with the search for lower states, in our DFT code (162 atoms): 35 s on one H200."]}